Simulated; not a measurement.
{"formula": "Sc2Mn12P7", "space_group": "P-6", "property": "orbital make-up of the electronic states", "method": {"name": "r²SCAN, with Löwdin's projections of the states", "program": "our DFT code", "known_error": "In our tests on 61 crystals, our DFT code and VASP agreed within 0.05 eV on a centre and 1 point on a share nine times in ten, but another choice of orbitals often changes a share by 10 to 60% of itself, and typically moves a centre by 0.1 eV, or by 0.3 for an early metal's d and 0.7 for a metal's p."}, "notes": ["Our DFT code projects the states on free atoms' orbitals, made orthogonal by Löwdin's method, and our own script averages over energy, so counts and shares are approximate.", "A shell's centre is the mean energy of the middle 80% of its filled states, over all its element's atoms, and its marks are the means around their 10% and 90% points. Its count includes its share of the bonds, so a formally empty shell has one too.", "Energies are from the Fermi level, and states are counted down to −12 eV, or −17 for Sc 3d and P 3p. A shell may have gaps between its marks, so its centre is a mean and needn't be a level. Weight in a distant band can pull a mark far out, and the centre too.", "Densities of states are of both spins, and are converged to about 5%, except beside narrow peaks and in dips. Those at the Fermi level are averaged over about 0.1 eV, so beside a steep edge they take in its tail.", "The rest of the states lies in shells that aren't named, such as most elements' outer s, or in no orbital, as between the atoms. Most metals' empty p shells aren't projected on, so their neighbours' counts and shares take in part of that weight.", "The d shell of Sc is wide enough to take in part of the neighbours' states, so its weight in the filled states and at the Fermi level can be too high.", "The remaining notes are on the crystal's structure and ground state.", "r²SCAN can give a metal moments that are too large, or that the real one lacks, and can choose the wrong order.", "r²SCAN's large moments on Mn made several metals' volumes over 5% too large in our tests."], "caution": "The crystal's structure or ground state is in some doubt; see the notes after the results.", "structure": {"cell": {"a": 9.432, "c": 3.558}, "sites": [["Sc", "1a", 0, 0, 0], ["Sc", "1d", "1/3", "2/3", 0.5], ["Mn", "3j", 0.0979, 0.3818, 0], ["Mn", "3j", 0.3882, 0.2201, 0], ["Mn", "3k", 0.0549, 0.7675, 0.5], ["Mn", "3k", 0.5323, 0.1011, 0.5], ["P", "1e", "2/3", "1/3", 0], ["P", "3j", 0.0902, 0.6233, 0], ["P", "3k", 0.2421, 0.0449, 0.5]], "relaxed_in": "r²SCAN", "starting_structure": "a calculated one from the Materials Project"}, "values": {"filled_shells": {"Sc 3d": {"electrons_per_atom": 2.0, "centre_eV": -2.66, "lower_mark_eV": -7.8, "upper_mark_eV": -0.4}, "Mn 3d": {"electrons_per_atom": 5.8, "centre_eV": -2.57, "lower_mark_eV": -5.2, "upper_mark_eV": -0.7}, "P 3p": {"electrons_per_atom": 4.0, "centre_eV": -4.96, "lower_mark_eV": -6.8, "upper_mark_eV": -2.0}}, "states_at_the_fermi_level_per_eV_per_atom": 0.46, "mean_states_per_eV_per_atom_in_ranges_from_the_fermi_level": {"−1.5 to 0 eV": 0.75, "−0.3 to 0 eV": 0.54, "0 to 0.3 eV": 0.46, "0 to 1.5 eV": 0.61}, "shares_at_the_fermi_level_percent": {"Mn 3d": 75, "P 3p": 8, "Sc 3d": 8, "the rest": 8}, "states_at_the_fermi_level_per_eV_per_atom_of_its_element": {"Sc 3d": 0.4, "Mn 3d": 0.61, "P 3p": 0.12}}, "ground_state": {"method": "r²SCAN", "program": "our DFT code", "energy_above_hull_meV_per_atom": 3, "magnetic_order": "antiferromagnetic"}, "notes_on_the_results": {"notes": ["Within 1.5 eV of the Fermi level the density of states, per eV and atom and averaged over about 0.1 eV, is highest (1.06) at the lower end of that range. Within 1.5 eV of the Fermi level it is lowest (0.45) at +0.30 eV.", "The remaining notes are on the crystal's structure and ground state.", "A non-collinear magnetic order, of which none was calculated, is likely to be lower.", "In its magnetic order, a distortion strains the crystal by up to 0.3% and shifts atoms by up to 0.04 Å, which is averaged out in the structure that is given."]}, "run_times": {"this_property": ["Our DFT code, r²SCAN single point with density of states (42 atoms, 120 k-points, 504-point k-mesh for the density of states, spin-polarised): 26 min on 16 vCPUs (Intel Xeon)."]}}